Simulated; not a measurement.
{"formula": "HfGeTe", "space_group": "P4/nmm", "property": "phonon-limited electrical resistivity", "method": {"name": "An attempt at harmonic phonons and their coupling to the electrons by linear response in PBEsol, with spin–orbit coupling, and then at the Boltzmann equation, whose result our own script scales to the converged plasma energy", "program": "dft"}, "notes": ["The second relaxation and the linear response have no dispersion forces.", "The second relaxation has no spin–orbit coupling.", "It's in PBEsol since we don't run r²SCAN's linear response with spin–orbit coupling."], "caution": "Some of these results are doubtful; see the notes after them.", "values": {"resistivity_300K_microohm_cm": null}, "structure": {"origin_choice": 2, "cell": {"a": 3.721, "c": 9.908}, "sites": [["Hf", "2c", 0.25, 0.25, 0.214], ["Ge", "2a", 0.75, 0.25, 0], ["Te", "2c", 0.25, 0.25, 0.6526]], "relaxed_in": "r²SCAN+rVV10", "starting_structure": "a calculated one from the Materials Project"}, "ground_state": {"method": "r²SCAN+rVV10", "program": "dft", "energy_above_hull_meV_per_atom": 0, "magnetic_order": "none"}, "notes_on_the_results": {"notes": ["No value is given. PBEsol relaxes it to a rather different crystal.", "The run's numbers follow all the same. They may be far off.", "The DFT code relaxed the crystal again in PBEsol, where its volume is 9.4% smaller, its cell's proportions change by 22% and its atoms move by up to 0.33 Å. Linear response gave its harmonic phonons and their coupling to the electrons, with spin–orbit coupling, on a mesh that stands for a supercell 12 Å wide. The electrons' smearing of 0.4 eV, with which the phonons were calculated, can hide a weak charge-density wave. For the sums over the Fermi surface, the phonons and their coupling were interpolated onto a much denser mesh.", "By the Boltzmann equation, phonons give a perfect crystal 34.1 μΩ cm at 300 K, as the inverse of its mean conductivity. It is 25.4 in the plane of a and b, and 109 along c.", "Carriers, in PBEsol: a plasma energy of 2.32 eV, 0.15 states per eV per atom at the Fermi level, and a root mean square speed of 0.53 × 10⁶ m/s. The plasma energy is a root mean square over directions. It is 2.69 in the plane of a and b, and 1.29 along c. The density of states is averaged over much less than 0.1 eV, and a mean over that range differs from it.", "Scattering: λ = 0.17, and λ_tr = 0.18 with each collision counted by how much it turns the current. Half of λ_tr comes from phonons under 17.5 meV. The lifetime, by Drude's formula, is 26.6 fs.", "In μΩ cm, the resistivity is 1207 λ_tr over the square of the plasma energy in eV, times 0.96 for how fully 300 K excites the phonons, and times 0.86 for the rest: the current favours the states that scatter least, and the bands change within kT of the Fermi level. With only the temperature and the phonons' excitation changed, as in Ziman's formula, it rises by 0.360% per K at 300 K, and falls to 5.37 μΩ cm at 77 K, where that formula errs high. Half of the resistivity at 77 K comes from phonons under 14.9 meV.", "The mean free path, weighted by the current, is 14.5 nm. A square wire 8 nm wide along a, the best of three directions at right angles, would have 75.6 μΩ cm, if its walls scatter every electron diffusely. Wires in other directions may differ: in our two tests on cubic metals, they gave up to 7% more in NiAl, and about twice as much in ReO₃.", "By Drude's formula, the resistivity is scaled from the plasma energy on the Fermi surface's mesh to the converged one. The mean free path isn't scaled, and its change with the mesh isn't given. With an eighth of the points on the mesh for the Fermi surface, the resistivity comes out 2% lower, and the wire's differs by 1%. The full mesh's density of states is within 3% of the converged one. The phonons' own mesh wasn't refined. At q = (0.5, 0, 0), q = (0.5, 0, 0.5), q = (0.5, 0.5, 0) and q = (0.5, 0.5, 0.5) in the reciprocal axes of the cell that is given, where a distortion would double the primitive cell, the phonons are merely interpolated, so an instability there could be missed."], "on_the_method": {"known_error": "In our tests on 16 heavy metals it gave 0.6 to 1.3 times the measured resistivities, and typically 0.85 times. Those runs had passed the checks that this one failed."}}, "run_times": {"this_property": ["PBEsol single point, 2 runs (6 atoms): 6 s (72 k-points) and 8 s (288 k-points) on 4 vCPUs (Intel Xeon).", "PBEsol relaxation, 3 runs (6 atoms): from 15 s (128 k-points, 8 steps) to 45 s (726 k-points, 11 steps) on 4 vCPUs (Intel Xeon), summing to 82 s.", "PBEsol+SOC DFPT electron–phonon coupling with its ground state, Boltzmann resistivity and Eliashberg equations (6 atoms, 486 k-points, 18-point q-mesh, 9,216-point fine k- and q-mesh): 50 min on 60 vCPUs (Intel Xeon).", "Together these used 50 vCPU-hours."]}}